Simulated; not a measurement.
{"formula": "SmNiZn", "space_group": "P-62m", "property": "plasma frequency and Fermi velocity", "method": {"name": "r²SCAN", "program": "Our DFT code and BoltzTraP2 26.3.1", "known_error": "In our tests on 28 metals, its plasma frequencies missed the measured ones by 13% in the median and were mostly too high, most of all in the magnets Fe and FeSn, at 1.7 and 2.6 times the measured."}, "notes": ["BoltzTraP2 interpolated the bands from 273 irreducible k-points. The sums over the Fermi surface are at 300 K, without spin–orbit coupling. The plasma frequency is Drude's, unscreened. All electrons are taken to have one mean free path λ, which isn't calculated. Correlations that make electrons heavier are left out.", "The remaining notes are on the crystal's structure and ground state.", "Sm is calculated as trivalent, with its 4f electrons held in the core, so their moment and levels are left out. Its PAW file is pslibrary's, regenerated with an added f projector that was set by agreement with VASP."], "structure": {"cell": {"a": 7.077, "c": 3.785}, "sites": [["Sm", "3f", 0.4134, 0, 0], ["Ni", "1a", 0, 0, 0], ["Ni", "2d", "1/3", "2/3", 0.5], ["Zn", "3g", 0.7655, 0, 0.5]], "relaxed_in": "r²SCAN", "starting_structure": "a calculated one from the Materials Project"}, "values": {"plasma_frequency_eV": 3.62, "rms_fermi_velocity_1e5_m_per_s": 3.64, "resistivity_times_mean_free_path_1e-16_ohm_m2": 15.0, "lowest_plasma_frequency_eV": 3.05, "highest_plasma_frequency_eV": 4.56, "resistivity_times_mean_free_path_along_best_axis_1e-16_ohm_m2": 9.55, "resistivity_times_mean_free_path_along_worst_axis_1e-16_ohm_m2": 20.9}, "ground_state": {"method": "r²SCAN", "program": "our DFT code", "energy_above_hull_meV_per_atom": 1, "magnetic_order_without_4f_moments": "none"}, "notes_on_the_results": {"notes": ["The plasma frequency is 3.05 eV in the ab plane and 4.56 along c, with a root mean square of 3.62. On their own k-mesh, these sums have 0.69 states per eV and atom at the Fermi level.", "The resistivity times λ is 20.9 × 10⁻¹⁶ Ω m² in the ab plane and 9.55 along c, with a harmonic mean of 15.0."]}, "run_times": {"this_property": ["Our DFT code, r²SCAN single point with band energies (9 atoms, 396 k-points, bands at 56 k-points): 29 s on 4 vCPUs (Intel Xeon).", "Our DFT code, r²SCAN single point with band energies, 4 runs (9 atoms, 396 k-points): from 12 s (bands at 126 k-points) to 46 s (bands at 320 k-points) on 16 vCPUs, summing to 91 s.", "BoltzTraP2, band interpolation and Boltzmann transport, 3 runs (9 atoms, 6 bands): from 4 s (56 irreducible k-points) to 5 s (273 irreducible k-points) on 4 vCPUs (AMD EPYC), summing to 14 s.", "Together these used 27 vCPU-minutes."]}}